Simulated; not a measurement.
{"formula": "Zr3RhPdAuZn3", "space_group": "P-6", "property": "Bader charges", "method": {"name": "r²SCAN, with Bader's analysis of the density", "program": "our DFT code", "known_error": "In our tests on over 100 crystals, our DFT code's and VASP's mean charges of an element differed by 0.01 e in the median, and by about 0.3 e at most, in perchlorates, where our DFT code's match a calculation with all the electrons."}, "notes": ["A Bader charge is not an oxidation state: in a salt it's usually smaller, and in an alloy it also counts how the atoms share the space.", "Our own script averages the atoms' charges, and gives any maximum of the density on a bond between two like atoms of a non-metal or metalloid to those atoms.", "Electrons between the atoms, as in an electride, count as an atom's unless the density has a maximum there.", "The values leave out spin–orbit coupling."], "values": {"mean_charges_e": {"Zr": 1.63, "Rh": -1.76, "Pd": -1.49, "Au": -1.29, "Zn": -0.12}, "mean_basin_volumes_Å3": {"Zr": 14.4, "Rh": 22.2, "Pd": 22.4, "Au": 23.0, "Zn": 15.2}}, "structure": {"cell": {"a": 7.277, "c": 3.411}, "sites": [["Zr", "3j", 0.063, 0.3218, 0], ["Rh", "1b", 0, 0, 0.5], ["Pd", "1d", "1/3", "2/3", 0.5], ["Au", "1e", "2/3", "1/3", 0], ["Zn", "3k", 0.3932, 0.3363, 0.5]], "relaxed_in": "r²SCAN", "starting_structure": "a calculated one from the Open Quantum Materials Database"}, "ground_state": {"method": "r²SCAN", "program": "our DFT code", "energy_above_hull_meV_per_atom": 8, "magnetic_order": "none"}, "run_times": {"this_property": ["Our DFT code, r²SCAN single point with Bader charges (9 atoms, 686 k-points): 42 s on 4 vCPUs (AMD EPYC)."]}}